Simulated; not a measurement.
{"formula": "K3NaNp2Se6", "space_group": "C2/m", "property": "band gap", "method": {"name": "HSE06, without phonons or spin–orbit coupling", "program": "dft", "known_error": "We have no test on such magnets, and in our tests on four magnetic dioxides of actinides HSE06 missed the measured gap by 0.3 eV on average."}, "notes": ["Whether the gap is direct is judged in the zone of the magnetic cell, which is twice as large as the crystal's primitive cell and folds its bands.", "Spin–orbit coupling, which is left out, splits a partly filled f shell, and may change this gap markedly.", "The remaining notes are on the crystal's structure and ground state.", "A partly filled 5f shell has several states in r²SCAN, and a calculation can end in one that is up to 0.1 eV per atom above the lowest, with another gap and another ranking of the magnetic orders.", "The ground state's moments on neptunium are the spins alone, without the orbital moments that spin–orbit coupling brings. The real moments on neptunium, and their order, may be quite different, or they may vanish.", "r²SCAN puts the filled 5f levels of neptunium too high and the empty ones too low, so the real gap may be much wider than r²SCAN's.", "r²SCAN+rVV10 can choose the wrong magnetic order, or give one to a crystal that really has none."], "caution": "The crystal's structure or ground state is in some doubt; see the notes after the results.", "values": {"band_gap_eV": 2.33, "gap_type": "indirect, but nearly direct", "least_direct_gap_eV": 2.35, "band_gap_with_spin_orbit_eV": null}, "structure": {"cell": {"a": 7.355, "b": 12.734, "c": 7.889, "beta": 108.02}, "sites": [["K", "2a", 0, 0, 0], ["K", "4g", 0, 0.3424, 0], ["Na", "2d", 0, 0.5, 0.5], ["Np", "4h", 0, 0.1675, 0.5], ["Se", "4i", 0.2148, 0, 0.7053], ["Se", "8j", 0.2479, 0.3222, 0.7095]], "relaxed_in": "r²SCAN+rVV10", "starting_structure": "a calculated one from the Alexandria database"}, "ground_state": {"method": "r²SCAN+rVV10", "program": "dft", "energy_above_hull_meV_per_atom": 0, "band_gap_eV": 1.14, "band_gap_with_spin_orbit_eV": 0.99, "magnetic_order": "antiferromagnetic"}, "notes_on_the_results": {"notes": ["HSE06 with spin–orbit coupling isn't set up here for magnets. The change that the coupling makes in r²SCAN+rVV10 would leave a gap of 2.18 eV, but what it does to this partly filled shell there needn't hold in HSE06.", "The remaining notes are on the crystal's structure and ground state.", "The ground state's band edges weren't searched for again with spin–orbit coupling, so its gap with that may be too wide."]}, "run_times": {"this_property": ["HSE06 single point with band energies, with its SCF unconverged (24 atoms, 12 k-points, bands at 6 k-points, spin-polarised): 4.7 min on 32 vCPUs (Intel Xeon).", "HSE06 single point with band energies, 2 runs (24 atoms, 12 k-points, bands at 6 k-points, spin-polarised): 20 to 34 min each on 32 vCPUs (Intel Xeon).", "PBEsol+U single point, with its SCF unconverged (24 atoms, 4 k-points, spin-polarised): 2.3 min on 4 vCPUs (Intel Xeon).", "PBEsol+U single point, 2 runs (24 atoms, 4 k-points, spin-polarised): 42 s to 7.6 min each on 4 vCPUs (Intel Xeon).", "PBEsol+U search for the lowest filling of the orbitals (24 atoms, 4 k-points, spin-polarised, light settings): 15 min on 4 vCPUs (Intel Xeon).", "Together these used 33 vCPU-hours."]}}